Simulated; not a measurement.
{"formula": "CdZnTe2", "space_group": "P-4m2", "property": "thermal expansion", "method": {"name": "the quasi-harmonic approximation to first order (Grüneisen's relation), by finite displacements in r²SCAN+rVV10", "program": "The DFT code for the forces and stresses, with our own scripts for the phonons and their sums", "known_error": "In our test of r²SCAN on 31 insulators without moments, mostly simple and all bonded in three dimensions, the mean coefficient near 300 K was typically 9% from the measured one, and nine in ten were within 20%, while the seven whose axes were compared, all uniaxial, were typically 1 × 10⁻⁶/K off along an axis and 4 at worst, which a crystal that expands more may exceed."}, "notes": ["The phonons are frozen waves at 3 special wavevectors, in supercells of up to 32 atoms, with the crystal pulled and pushed by up to 0.8%.", "The modes and the stiffness are kept as at 0 K, so above 300 K a real crystal's coefficient usually rises further than these do.", "The full quasi-harmonic approximation, which lets the crystal soften as it swells and here, as a simplification, takes each frequency as a straight line in the strain, tends to overshoot in insulators.", "The listed modes are at the volume of 0 K, and their Grüneisen parameters are for pressure from all sides. A single mode's is less sure than a group's, above all at a low frequency.", "Left out are defects, melting and other changes of phase, and any anharmonicity beyond the modes' shift with strain.", "A mean coefficient is over the directions, and at one temperature unless a range is named. The bulk moduli are Reuss's bound. Those at 0 and 300 K are the static lattice's at those temperatures' volumes, so they have only the softening that comes from swelling. The modes are grouped by frequency, and their Grüneisen parameters are weighted by heat capacity. Those, the thermal pressures and any compliances are at the volume of 0 K with zero-point motion, and the mean coefficient is the thermal pressure over three times the modulus there.", "Wavevectors q are in the reciprocal axes of the conventional cell.", "The values leave out spin–orbit coupling.", "The remaining notes are on the crystal's structure and ground state.", "The gap in r²SCAN+rVV10 is typically 20 to 30% too narrow, by our tests.", "With spin–orbit coupling a gap in r²SCAN+rVV10 is usually too narrow, so it needn't be nearer the real one than the gap without."], "values": {"mean_linear_expansion_at_300_K_1e-6_per_K": 7.1, "expansion_by_axis_at_300_K_1e-6_per_K": {"a": 7.9, "b": 7.9, "c": 5.3}, "thermal_pressure_by_axis_at_300_K_MPa_per_K": {"a": 1.0, "b": 1.0, "c": 0.96}, "compliances_at_0_K_per_TPa": {"S11 + S12": 19.6, "S13": -12.1, "S33": 30.8}, "mean_linear_expansion_by_temperature_1e-6_per_K": {"100 K": 4.3, "200 K": 6.5, "300 K": 7.1, "400 K": 7.2, "500 K": 7.3, "700 K": 7.4, "1000 K": 7.5, "1300 K": 7.5}, "mean_linear_expansion_from_300_to_1000_K_1e-6_per_K": 7.4, "fully_quasi_harmonic_expansion_at_300_K_1e-6_per_K": 7.4, "mean_gruneisen_parameter_at_300_K": 0.77, "mean_frequency_by_third_of_the_modes_cm-1": {"lowest": 45, "middle": 127, "highest": 168}, "gruneisen_parameter_by_third_of_the_modes": {"lowest": -0.8, "middle": 1.3, "highest": 1.9}, "part_of_mean_expansion_by_third_of_the_modes_1e-6_per_K": {"lowest": -2.5, "middle": 3.9, "highest": 5.6}, "thermal_pressure_at_300_K_MPa_per_K": 0.98, "zero_point_swelling_percent_of_volume": 0.31, "volume_at_300_K_Å3_per_atom": 31.45, "density_at_300_K_g_per_cm3": 5.72, "static_bulk_modulus_GPa": 47, "bulk_modulus_at_0_K_GPa": 46, "bulk_modulus_at_300_K_GPa": 46, "heat_capacity_at_constant_pressure_at_300_K_J_per_K_mol_atoms": 24.3, "specific_heat_at_300_K_J_per_g_K": 0.225, "calculated_wavevectors": [{"at": "q = (1/8, 1/8, 1/4)", "percent_of_zone": 25.0, "modes_as_cm-1_and_gruneisen_parameter": [[24, -0.8], [34, -0.4], [49, -0.8], [52, -0.9], [63, 1.1], [114, 1.3], [146, 1.7], [152, 1.7], [161, 1.5], [165, 2.1], [169, 2.0], [186, 1.42]]}, {"at": "q = (3/8, 1/8, 1/4)", "percent_of_zone": 50.0, "modes_as_cm-1_and_gruneisen_parameter": [[36, -1.6], [41, -0.8], [48, -0.7], [57, -0.4], [99, 1.0], [116, 1.1], [145, 1.7], [152, 1.7], [161, 2.0], [163, 1.7], [168, 2.0], [177, 1.75]]}, {"at": "q = (3/8, 3/8, 1/4)", "percent_of_zone": 25.0, "modes_as_cm-1_and_gruneisen_parameter": [[41, -1.7], [48, -1.1], [52, -0.9], [64, -0.6], [114, 1.3], [128, 1.3], [140, 1.4], [151, 1.5], [158, 2.3], [164, 1.8], [167, 2.0], [174, 1.89]]}]}, "structure": {"cell": {"a": 4.436, "c": 6.346}, "sites": [["Cd", "1a", 0, 0, 0], ["Zn", "1c", 0.5, 0.5, 0.5], ["Te", "2g", 0, 0.5, 0.2705]], "relaxed_in": "r²SCAN+rVV10", "starting_structure": "an ordered model of a disordered alloy, made by putting other elements into a structure from the Materials Project or the Crystallography Open Database and relaxing it with the learned potential PET-OMat"}, "ground_state": {"method": "r²SCAN+rVV10", "program": "dft", "energy_above_hull_meV_per_atom": 12, "magnetic_order": "none"}, "notes_on_the_results": {"notes": ["As a check, a set that samples the zone more coarsely (6 special wavevectors, in supercells of up to 16 atoms) gives a mean coefficient of 7.3 × 10⁻⁶/K and a mean Grüneisen parameter of 0.79, both at 300 K. Along an axis the two sets' coefficients differ by up to 0.7 × 10⁻⁶/K. Both sets were chosen by the learned potentials PET-OMAD and PET-MAD, which give 6.8 and 9.0 × 10⁻⁶/K for the mean coefficient at 300 K, on structures that the potentials relaxed and DFT didn't.", "In the coarser set of wavevectors, the Grüneisen parameters of the groups of modes differ by up to 0.12, and their mean frequencies by up to 4%.", "Modes with a negative Grüneisen parameter, which stiffen as the crystal swells, take 2.8 × 10⁻⁶/K from the mean coefficient, which is 28% of what the rest adds. In the coarser set that share is 26%. They lie at 44 cm⁻¹ on average, with 48% of their kinetic energy on Te.", "In DFT the crystal has no imaginary mode at the wavevectors that were calculated for these numbers, near the volume that zero-point motion gives it. It is stable throughout the zone in the learned potentials PET-OMAD, PET-MAD and PET-OMat, on structures that the potentials relaxed and DFT didn't.", "A separate calculation of its harmonic spectrum, by frozen waves, found no imaginary mode at its own wavevectors.", "The remaining notes are on the crystal's structure and ground state.", "Another structure of this formula, one from the Materials Project in space group I-42d, lies 8 meV per atom below the crystal."]}, "run_times": {"this_property": ["The learned potential PET-OMAD, relaxation, and quasi-harmonic phonons in supercells (4-atom unit cell): 41 s on 4 vCPUs (Intel Xeon).", "The learned potential PET-MAD, relaxation, and quasi-harmonic phonons in supercells (4-atom unit cell): 83 s on 4 vCPUs (AMD EPYC).", "The learned potential PET-OMat, relaxation, and quasi-harmonic phonons in supercells (4-atom unit cell): 58 s on 4 vCPUs (AMD EPYC).", "r²SCAN+rVV10 single point, 108 runs: from 6 s (4 atoms, 245 k-points) to 23 min (32 atoms, 24 k-points) on 4 vCPUs, summing to 12 h.", "r²SCAN+rVV10 single point, 84 runs (16 atoms): from 15 s to 28 s (both of those: 48 k-points) on 16 vCPUs (AMD EPYC), summing to 27 min.", "Together these used 55 vCPU-hours."]}}